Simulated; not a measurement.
{"formula": "Bi3VO7", "space_group": "P-1", "property": "surface energy and band edges", "of": {"face": "(0 1 -1)", "termination": "Bi, with 2 O at 1.00 Å, O at 1.12 Å, Bi at 1.32 Å, O at 1.44 Å and O at 1.84 Å beneath it as cut"}, "method": {"name": "r²SCAN on a slab", "program": "dft"}, "notes": ["The cut isn't flat, but goes round some atoms.", "The cut breaks 7.9 Bi–O (2.26 to 2.62 Å) bonds per nm², besides 4.0 Bi–O (2.78 to 2.81 Å) contacts, for the two new faces together.", "The slab is bare and stoichiometric. A learned potential (PET-OMat) chose its cut and starting positions, from which r²SCAN relaxed it, with its middle held.", "The values leave out spin–orbit coupling.", "The remaining notes are on the crystal's structure and ground state.", "Another structure of this formula is level with the crystal within the error of learned potentials' estimate, and it wasn't calculated. The estimate rests on a structure that a learned potential relaxed, and DFT didn't.", "With spin–orbit coupling a gap in r²SCAN is usually too narrow, so it needn't be nearer the real one than the gap without."], "caution": "Some of these results are doubtful; see the notes after them.", "structure": {"cell": {"a": 5.735, "b": 8.55, "c": 14.206, "alpha": 81.47, "beta": 86.57, "gamma": 88.27}, "sites": [["Bi", "2i", 0.1842, 0.0118, 0.3929], ["Bi", "2i", 0.1896, 0.2445, 0.1292], ["Bi", "2i", 0.248, 0.6114, 0.3097], ["Bi", "2i", 0.257, 0.8641, 0.0445], ["Bi", "2i", 0.2928, 0.7343, 0.6562], ["Bi", "2i", 0.3324, 0.0754, 0.7865], ["V", "2i", 0.2414, 0.4605, 0.8669], ["V", "2i", 0.2605, 0.3115, 0.5488], ["O", "2i", 0.0199, 0.0531, 0.0838], ["O", "2i", -0.0064, 0.8292, 0.7334], ["O", "2i", 0.0136, 0.2346, 0.617], ["O", "2i", 0.0311, 0.4176, 0.7942], ["O", "2i", 0.1389, 0.6215, 0.9189], ["O", "2i", 0.1736, 0.9266, 0.5559], ["O", "2i", 0.2414, 0.5051, 0.5368], ["O", "2i", 0.302, 0.2478, 0.4371], ["O", "2i", 0.3038, 0.2974, 0.9461], ["O", "2i", 0.3223, 0.8178, 0.2139], ["O", "2i", 0.5134, 0.4859, 0.2046], ["O", "2i", 0.5098, 0.117, 0.2714], ["O", "2i", 0.5114, 0.7535, 0.3804], ["O", "2i", 0.4876, 0.9645, 0.915]], "relaxed_in": "r²SCAN", "starting_structure": "a calculated one from the Open Quantum Materials Database", "slab": {"atoms": 132, "thickness_A": 20.4, "surface_cell": {"a": 5.74, "b": 17.63, "gamma": 93.6}}}, "values": {"surface_energy_J_per_m2": null, "ionisation_energy_eV": null, "electron_affinity_eV": null}, "ground_state": {"method": "r²SCAN", "program": "dft", "energy_above_hull_meV_per_atom": 0, "magnetic_order": "none"}, "notes_on_the_results": {"notes": ["More than 3.5 Å below the face, neighbouring atoms move 0.5 Å against each other as the slab relaxes, so it may no longer be a piece of this crystal. So its figures are unreliable, and none is given as a value.", "The remaining notes are on the crystal's structure and ground state.", "The ground state's band edges weren't searched for again with spin–orbit coupling, so its gap with that may be too wide.", "Without spin–orbit coupling, a wide gap in r²SCAN of an oxide of Bi is typically within about 10% of the measured edge of absorption."], "on_the_method": {"known_error": "None applies, since it gives no value."}}, "run_times": {"this_property": ["The learned potential PET-OMat, first guess at the structure, which DFT may not use (44 atoms): 15 s on 4 vCPUs (Intel Xeon).", "The learned potential PET-OMat, screening and relaxations of candidate slabs, 4 runs: from 4.1 min (at most 128 atoms, 1 face) to 30 min (at most 200 atoms, 11 faces) on 16 vCPUs (AMD EPYC), summing to 53 min.", "r²SCAN relaxation in a fixed cell, 2 runs (6 k-points, cell with vacuum): 6 s (44 atoms, 21 steps) and 7 s (88 atoms, 11 steps) on one H100 GPU.", "r²SCAN relaxation in a fixed cell, 3 runs (cell with vacuum): from 49 s (88 atoms, 3 k-points, 9 steps) to 98 s (132 atoms, 3 k-points, 10 steps) on 16 vCPUs (AMD EPYC), summing to 3.7 min.", "r²SCAN single point, 3 runs (44 atoms): from 51 s (24 k-points) to 74 s (12 k-points, cell with vacuum) on 4 vCPUs (Intel Xeon 6975P-C), summing to 3.2 min.", "r²SCAN single point, 6 runs: from 13 s (44 atoms, 6 k-points, cell with vacuum) to 1.9 min (132 atoms, 8 k-points, cell with vacuum) on 16 vCPUs, summing to 5.8 min.", "r²SCAN single point with band energies, 4 runs: from 8 s (44 atoms, 18 k-points, bands at 1 k-point) to 4.1 min (132 atoms, 8 k-points, bands at 22 k-points, cell with vacuum) on 16 vCPUs (AMD EPYC), summing to 5.8 min.", "HSE06 single point with band energies (44 atoms, 18 k-points, bands at 5 k-points): 59 s on 32 vCPUs (AMD EPYC).", "HSE06 single point (44 atoms, 6 k-points, cell with vacuum): 79 s on 16 vCPUs (AMD EPYC).", "Together these used 19 vCPU-hours and 13 s of an H100.", "These runs were for 3 cuts of its faces together."]}}